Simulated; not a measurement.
{"formula": "YMg4Ga2", "space_group": "P4_2/mnm", "property": "optical response and colour of a metal", "method": {"name": "r²SCAN", "program": "dft", "known_error": "In our tests on 21 metals, its reflectance near 633 nm missed the measured one by 4 percentage points in the median, but by 19 to 28 in copper, TiN and AuAl₂, and in an earlier test by 38 in VN."}, "notes": ["The spectrum is that of independent particles, without local fields or spin–orbit coupling. The free electrons' damping isn't calculated, but taken as 0.1 eV. The transitions between bands are smeared by 0.1 eV, and their lifetimes, which would smooth peaks and dips, are left out.", "A reflectance is a flat surface's at normal incidence, and the colour is that of its mirror reflection in daylight. They and ε are means over polarisations. The film is free-standing and has that mean ε, and the sunlight is AM1.5G. The sphere is far smaller than the wavelength, and a value for a range is a mean over photon energy. The dip is the lowest clear local minimum from 390 to 750 nm, and its place is only rough.", "The lowest plasmon is taken as the first energy at which ε₁ rises through zero with an ε₂ under 2, or under 5 if that zero is sharp. The strongest peak of energy loss can lie far higher. Over 8 eV ε₁ often grazes zero, so the plasmon can be many eV wide, and another zero could have counted. Its energy hasn't been tested against measurement."], "caution": "The crystal's structure or ground state is in some doubt; see the notes after the results.", "values": {"unscreened_plasma_energy_of_free_electrons_eV": 4.07, "polarisation_of_plasmon_and_onset": "none, as they are those of the mean ε", "lowest_plasmon_eV": 12.56, "interband_onset_eV": null, "reflectance_percent": {"450 nm": 57, "550 nm": 63, "633 nm": 63, "650 nm": 63}, "permittivity_at_633_nm": {"ε1": -7.8, "ε2": 23}, "dip_in_reflectance": {"wavelength_nm": 440, "reflectance_percent": 57}, "interband_ε2": {"0.5 eV": 71, "0.75 eV": 47, "1 eV": 34, "1.25 eV": 29, "1.5 eV": 32, "2 eV": 23, "3 eV": 15, "5 eV": 4.4}, "plasmonic_quality_−ε1/ε2_at_633_nm": 0.33, "colour_CIELAB": {"L*": 83, "a*": -1, "b*": 4, "C*": 4}, "sunlight_absorbed_by_an_opaque_piece_percent": 35, "daylight_through_a_10_nm_film_percent": 21, "width_of_hyperbolic_range_eV": 0.0, "absorption_of_a_small_sphere_in_water_um2_per_um3": {"400 to 700 nm": 15, "700 to 1350 nm": 4.5}, "mean_interband_ε2_from_800_to_2500_nm": 39}, "structure": {"cell": {"a": 8.351, "c": 4.316}, "sites": [["Y", "2a", 0, 0, 0], ["Mg", "8i", 0.1622, 0.597, 0], ["Ga", "4f", 0.3018, 0.3018, 0]], "relaxed_in": "r²SCAN", "starting_structure": "a calculated one from the Alexandria database"}, "ground_state": {"method": "r²SCAN", "program": "dft", "energy_above_hull_meV_per_atom": 46, "magnetic_order": "none"}, "notes_on_the_results": {"notes": ["The free electrons' plasma energy is 4.07 eV (4.0 across c and 4.2 along c). With the transitions between bands, the lowest plasmon lies at 12.56 eV, where the mean ε₁ rises through zero and ε₂, with the free electrons' part, is 0.13.", "The mean ε₂ of the transitions between bands is already over 1 at 0.3 eV, the lowest energy that is looked at, so no onset is given. A clear window, in which it stays under 1 just above the plasmon, is looked for only where the plasmon lies under 5 eV.", "At 633 nm, depending on the polarisation, it reflects 64% across c and 61% along c, a contrast of 3 points.", "The absorption of a small sphere of it in water has no strong, clear peak between 0.5 and 5 eV, but rises to 99 μm² per μm³ by 5 eV. The sphere's plasmon needs ε₁ near −3.5 and a small ε₂.", "The remaining notes are on the crystal's structure and ground state.", "Another structure of this formula, one from Alexandria in space group Cmmm, lies 18 meV per atom below the crystal."]}, "run_times": {"this_property": ["r²SCAN single point with independent-particle optics (14 atoms, 192 k-points, 96-point k-mesh for the optics, 176 bands, k·p interpolation between the k-points): 2.3 min on 4 vCPUs (Intel Xeon)."]}}